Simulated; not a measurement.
{"material": "amorphous Sb₂₃Se₃₉Te₃₈", "nominal_atomic_percent": {"Sb": 23.0, "Se": 39.0, "Te": 38.0}, "how_its_cells_were_made": "A learned potential (a NEP) cooled 6 melts of about 100 atoms (starting temperature 1200 K) at 0.7 K/ps, under 0.3 GPa, and another, PET-MAD, annealed them. VASP, in r²SCAN+rVV10 without spin, then relaxed each glass's atoms and volume at 0 K. The melts were cooled under a load, which was chosen to bring six trial glasses near their measured densities. So fast a quench leaves more disorder than a real glass has, and the composition may really crystallise or unmix.", "cells": 6, "density": {"method": "The volume that VASP's r²SCAN+rVV10 gave after the learned potential's quench.", "known_error": "It was about 4% under the measured density in 32 chalcogenide glasses and films.", "g_per_cm3": 5.42}, "thermal_conductivity": {"method": "Calculated by the harmonic theory of Allen and Feldman, in r²SCAN+rVV10 without spin, by our plane-wave PAW DFT code. That relaxed each cell's atoms again at its volume, to 0.003 eV/Å, and found its force constants by perturbation theory, at 300 eV and Γ. They were interpolated to 4×4×4 wavevectors, with the long-ranged forces of the Born charges. Those forces are left out in cells 1, 2, 3, 5 and 6, where the filled and empty levels at that k-point, which may be a defect's, lie within 0.5 eV, and the levels there are smeared by 0.05 eV. A mode's diffusivity sums its couplings to the others by the heat flux, and we gave that sum's delta function a Gaussian's standard deviation of 0.28 to 0.31 meV, which is four spacings of the lower half of the modes. The modes have Bose–Einstein statistics, and the structure is frozen at every temperature. Anharmonicity, the long free paths of sound waves, any electrons' heat and a film's interfaces are left out.", "known_error": "It usually reads low, and it failed its check on changes. For about 35 chalcogenide glasses and films at room temperature, it gave a median of about 0.75 of the measured value, and 0.6 to 1.15 for eight in ten. Most bulk selenides read about 0.7, as did Ge₂Sb₂Te₅, the best-measured film, while one laboratory's films and two Te-rich glasses mostly read high. It followed the changes among bulk Ge–Ga–Se glasses, but among like tellurides it did worse than assuming none. Other temperatures are unchecked, and many such glasses soften or crystallise below 600 K.", "numerical_tests": "In tests on about ten chalcogenide cells, another k-point moved the value at 300 K by up to 4%, and the recommended 500 eV by about 1% at most. Leaving out the Born charges' forces lowered it by 2 to 6%. VASP's force constants, with our own sum, gave 7% more in one cell. Twice the atoms moved GeSe₂'s by −1 ± 3%.", "cautions": ["Some of these results are doubtful; see the notes after them."], "at_300_k_w_per_m_k": 0.15, "its_standard_error_over_the_cells": 0.005, "by_cell_at_300_k_w_per_m_k": {"1": 0.167, "2": 0.137, "3": 0.147, "4": 0.14, "5": 0.16, "6": 0.15}, "thermal_diffusivity_at_300_k_mm2_per_s": 0.123, "by_temperature_w_per_m_k": {"100 K": 0.14, "150 K": 0.146, "200 K": 0.148, "250 K": 0.149, "300 K": 0.15, "400 K": 0.151, "500 K": 0.151, "600 K": 0.151}, "notes_on_the_results": {"cautions": ["In cells 4, 5 and 6, some interpolated modes away from Γ are imaginary, and are left out.", "In cell 1, halving or doubling the Gaussian changes the value at 300 K by 15%.", "In cell 1, halving or doubling the Gaussian changes the value at 100 K by 16%."]}}, "minimum_thermal_conductivity": {"method": "Cahill and Pohl's formula, for comparison, with the speeds of sound from Voigt's averages of VASP's r²SCAN+rVV10 elastic constants. For those a learned potential proposed how the ions follow a strain.", "known_error": "It reads high. For about 35 chalcogenides, the value at 300 K was a median 1.3 times the measured one, and 1.1 to 2.1 for eight in ten. Such cells' Young's moduli average about 14% under the measured ones, so the speeds are probably a little low.", "longitudinal_and_transverse_speeds_km_per_s": [2.16, 1.14], "at_300_k_w_per_m_k": 0.24, "at_high_temperature_w_per_m_k": 0.24}, "thermodynamics": {"method": "Our harmonic sums over the same r²SCAN+rVV10 modes of our DFT code, at constant volume.", "known_error": "They weren't checked against measurements. They leave out anharmonicity, expansion, the glass transition and the configurational entropy.", "heat_capacity_j_per_g_k": {"100 K": 0.188, "150 K": 0.21, "200 K": 0.219, "250 K": 0.223, "300 K": 0.226, "400 K": 0.229, "500 K": 0.23, "600 K": 0.231}, "vibrational_entropy_at_300_k_j_per_k_and_mole_of_atoms": 48.2, "zero_point_energy_mev_per_atom": 19.2}, "vibrations": {"method": "Our sums over the same harmonic r²SCAN+rVV10 modes and Allen–Feldman diffusivities of our DFT code, with the cells pooled. A participation ratio is 1 where all atoms share a mode's energy equally.", "known_error": "They weren't checked against measurements. In four cells of various glasses, VASP's wavenumbers agreed within about 5 cm⁻¹ (root mean square). So small a cell describes the lowest band poorly, and overstates a localised mode's participation ratio.", "columns": ["per cent of the modes", "their mean diffusivity in mm²/s", "per cent of the conductivity at 300 K", "their mean participation ratio at Γ", "per cent of the infrared intensity at Γ, by the Born charges of cell 4"], "by_wavenumber_per_cm": {"0 to 20": [3.8, 0.468, 14.8, 0.42, 0.7], "20 to 40": [12.2, 0.265, 27.2, 0.49, 3.7], "40 to 60": [15.2, 0.183, 23.2, 0.48, 5.9], "60 to 80": [14.1, 0.126, 14.8, 0.43, 11.7], "80 to 100": [11.0, 0.086, 7.8, 0.34, 9.6], "100 to 120": [7.0, 0.053, 3.1, 0.23, 8.0], "120 to 140": [5.4, 0.042, 1.8, 0.15, 10.1], "140 to 160": [7.0, 0.038, 2.1, 0.15, 14.7], "160 to 180": [7.8, 0.035, 2.2, 0.17, 16.1], "180 to 200": [7.4, 0.03, 1.7, 0.16, 10.5], "200 to 220": [7.5, 0.02, 1.1, 0.12, 6.7], "220 to 240": [1.6, 0.006, 0.1, 0.04, 2.3], "240 to 260": [0.1, 0.0, 0.0, 0.02, 0.0]}}, "run_times": ["r²SCAN+rVV10 relaxation, perturbation theory and Allen–Feldman sums in our DFT code, 5 runs (97 to 103 atoms): 1,186 to 3,537 s each on 16 vCPUs (AMD EPYC).", "r²SCAN+rVV10 relaxation, perturbation theory with a field and Allen–Feldman sums in our DFT code (103 atoms): 3,711 s on 16 vCPUs (AMD EPYC)."]}